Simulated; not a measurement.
{"formula": "BaUO4", "space_group": "Pbcm", "property": "spin–orbit splittings at the band edges", "method": {"name": "r²SCAN with spin–orbit coupling", "program": "dft", "known_error": "In our tests on 11 semiconductors with no atom heavier than tellurium, r²SCAN's split-off energies were typically 5% under the measured ones (in Carrier and Wei, arXiv:cond-mat/0403409), while its gaps are usually too narrow, and its spin splittings have had only one test against measurement (Sakano et al., arXiv:1205.3005)."}, "notes": ["The bands, and so the gap, were made self-consistent with spin–orbit coupling, with no atom moved.", "The crystal has an inversion, which with time reversal keeps every level twofold, so no band's spins are split.", "Coordinates of k are in the reciprocal axes of the conventional cell.", "The remaining notes are on the crystal's structure and ground state.", "Where empty 5f levels set the gap, that in r²SCAN can be far narrower than a hybrid functional's, and we haven't tested it against measurement.", "With spin–orbit coupling a gap in r²SCAN is usually too narrow, so it needn't be nearer the real one than the gap without."], "structure": {"cell": {"a": 5.795, "b": 8.146, "c": 8.249}, "sites": [["Ba", "4d", 0.4798, 0.1963, 0.25], ["U", "4a", 0, 0, 0], ["O", "4c", 0.1497, 0.25, 0], ["O", "4d", 0.1205, 0.527, 0.25], ["O", "8e", 0.2944, 0.5756, 0.5697]], "relaxed_in": "r²SCAN", "starting_structure": "a calculated one from the Materials Project"}, "values": {"r²SCAN_gap_without_the_coupling_eV": 2.37, "r²SCAN_gap_with_the_coupling_eV": 1.87, "valence_top_at": "zone-boundary point k = (0.5, 0, 0)", "conduction_bottom_at": "zone-boundary point k = (0.5, 0, 0)", "valence_spin_splitting_meV": 0, "valence_spin_splitting_coefficient_α_eV_Å": 0, "conduction_spin_splitting_meV": 0, "conduction_spin_splitting_coefficient_α_eV_Å": 0}, "ground_state": {"method": "r²SCAN", "program": "dft", "energy_above_hull_meV_per_atom": 0, "magnetic_order": "none"}, "notes_on_the_results": {"notes": ["Without the coupling, the conduction edge at the zone-boundary point k = (0.5, 0, 0) has three levels within 91 meV. With it, the second pair of levels there lies 100 meV higher than the first, and the third 163 meV higher. The closest fit to one threefold level has a split-off energy of 115 meV. That doesn't count as a value, since they may be unrelated f levels of U.", "Without the coupling, the valence edge isn't a threefold level that lies clear of the other bands, so it gets no split-off energy."]}, "run_times": {"this_property": ["r²SCAN+SOC single point with band energies (24 atoms, 24 k-points, with a search for the band edges over many further k-points): 7.9 min on 16 vCPUs (AMD EPYC)."]}}